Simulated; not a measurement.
{"formula": "Sr2Au7Sb", "space_group": "P-4m2", "property": "Mössbauer parameters", "of": {"nucleus": "121Sb"}, "method": {"name": "r²SCAN", "program": "dft", "known_error": "In our tests its isomer shifts missed 16 measured ones by 0.5 mm/s on average, and its quadrupole couplings missed 83 measured ones of various elements, three of them Sb's, by 10% in the median."}, "notes": ["The parameters are for atoms at rest. Velocities are for the γ ray of 37.13 keV. The coupling is eQVzz, for the ground level's tabulated quadrupole moment Q of −543 mb (Stone, IAEA, INDC(NDS)-0833, 2021).", "The isomer shift is against InSb, from the density at the nucleus by a straight line that is fitted to the measured shifts of 16 sites. In our tests that line put InSb itself at +0.47 mm/s, and not at zero. How well it ranks similar crystals hasn't been tested.", "Spin–orbit coupling is left out, which can move the gradients at and beside Au and Sb. In our tests it moved some heavy elements' by next to nothing, and Bi's in Bi₂Se₃ by over half."], "values": {"sites": {"Sb": {"isomer_shift_mm_per_s": -1.23, "quadrupole_coupling_mm_per_s": 6.64, "Vzz_1e21_V_per_m2": -15.1, "asymmetry": 0, "Vzz_axis": "along c"}}}, "structure": {"cell": {"a": 4.289, "c": 12.65}, "sites": [["Sr", "2g", 0, 0.5, 0.2395], ["Au", "1a", 0, 0, 0], ["Au", "1b", 0.5, 0.5, 0], ["Au", "1c", 0.5, 0.5, 0.5], ["Au", "2g", 0, 0.5, 0.6495], ["Au", "2g", 0, 0.5, 0.8584], ["Sb", "1d", 0, 0, 0.5]], "relaxed_in": "r²SCAN", "starting_structure": "a calculated one from the Alexandria database"}, "ground_state": {"method": "r²SCAN", "program": "dft", "energy_above_hull_meV_per_atom": 88, "magnetic_order": "none"}, "notes_on_the_results": {"notes": ["By Löwdin's projections, Sb's valence shell holds 1.77 s and 3.63 p electrons, of which the p orbital along the axis of Vzz holds 1.30 electrons, and the two across it 1.17 each on average. These counts move charge from anions to cations, so they compare only between sites with like neighbours, and to about 0.03 electron. In our tests an imbalance of under 0.2 electron followed the gradient poorly. In a few test crystals an s electron was worth about −19 mm/s of shift, and a p electron +1."]}, "run_times": {"this_property": ["r²SCAN single point with electric field gradients, 2 runs (10 atoms): 13 s (864 k-points) and 42 s (1,800 k-points) on 16 vCPUs.", "r²SCAN single point (10 atoms, 384 k-points): 67 s on 4 vCPUs (Intel Xeon).", "Together these used 19 vCPU-minutes."]}}